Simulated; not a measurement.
{"formula": "SrRhCu2", "space_group": "R3m", "property": "Bader charges", "method": {"name": "r²SCAN, with Bader's analysis of the density", "program": "our DFT code", "known_error": "In our tests on over 100 crystals, our DFT code's and VASP's mean charges of an element differed by 0.01 e in the median, and by about 0.3 e at most, in perchlorates, where our DFT code's match a calculation with all the electrons."}, "notes": ["A Bader charge is not an oxidation state: in a salt it's usually smaller, and in an alloy it also counts how the atoms share the space.", "Our own script averages the atoms' charges, and gives any maximum of the density on a bond between two like atoms of a non-metal or metalloid to those atoms.", "Electrons between the atoms, as in an electride, count as an atom's unless the density has a maximum there."], "values": {"mean_charges_e": {"Sr": 1.37, "Rh": -0.9, "Cu": -0.24}, "mean_basin_volumes_Å3": {"Sr": 20.7, "Rh": 24.4, "Cu": 18.0}}, "structure": {"cell": {"a": 4.26, "c": 15.482}, "sites": [["Sr", "3a", 0, 0, 0], ["Rh", "3a", 0, 0, 0.1876], ["Cu", "3a", 0, 0, 0.504], ["Cu", "3a", 0, 0, 0.814]], "relaxed_in": "r²SCAN", "starting_structure": "a calculated one from the Alexandria database"}, "ground_state": {"method": "r²SCAN", "program": "our DFT code", "energy_above_hull_meV_per_atom": 44, "magnetic_order": "none"}, "run_times": {"this_property": ["Our DFT code, r²SCAN single point with Bader charges (4 atoms, 2,560 k-points): 34 s on 4 vCPUs (AMD EPYC)."]}}